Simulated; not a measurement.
{"fragment": "(CH3)2NNH2", "formula": "C2H8N2", "face": "Ni(111)", "about": "Part of a network of reactions for the thermal atomic layer deposition of Ni on itself. The slab was cut from the crystal at rev-vdW-DF2's lattice (a = 3.497 Å), and is 6.1 Å thick, with its lowest 50% of atoms held. It's a magnet in rev-vdW-DF2, with up to 0.7 μB on an atom, and the learned potentials that proposed its structures take no spin. In rev-vdW-DF2's tests of this slab with Cl, CO and an adatom, a finer k-mesh than the energies' moved an energy of adsorption by up to 0.01 eV (0.8%), a wider cell (where the site was the same) by 0.007 eV (0.4%), and more held layers by 0.01 eV (0.6%), where the percentages are of those energies' mean size. r²SCAN+rVV10 makes the clean slab a stronger magnet than rev-vdW-DF2 does (0.81 μB an atom against 0.65), and can stand apart on it: counted from CH₄ and H₂, it puts a C atom 0.48 eV higher, against at most 0.13 on the pure metals without spin.", "method": "Plane-wave PAW DFT. rev-vdW-DF2 made the structures and vibrations, from starts that learned potentials proposed, and r²SCAN+rVV10, optB88-vdW and RPBE are single points on those structures. optB88-vdW is close kin to rev-vdW-DF2, so their agreement shows little, and RPBE has no dispersion, so it binds large fragments too weakly. A star marks what is adsorbed. Each fragment is alone in its cell on a clean face, where a film that grows is crowded and rough. Energies are electronic, with no zero-point energy unless they say so. The slab is Ni64, with its lowest 32 atoms held, in a cell of 0.85 nm² by 22.5 Å, with a dipole correction. Its k-mesh is 2×2 shifted for structures and 3×3 shifted for energies, which are extrapolated from a Gaussian smearing of 0.2 eV. Each energy had a search for lower electronic states. rev-vdW-DF2's also tested for a magnet, and the other methods have spin only where it found one. Free molecules and solids were relaxed in rev-vdW-DF2 too, in cells and meshes of their own, and each method has one cutoff for them and the slab. Atoms count as bonded within 1.22 times the sum of their covalent radii plus 0.1 Å, and hollows of different stacking aren't told apart. Wavenumbers are with the slab held still, so by the reduced mass the stretch of a bond to one of its atoms is too low, by up to about half where that atom is much the lighter.", "search": "The learned potential PET-MAD relaxed 112 starts, which were made by docking it at random sites. It then tried 64 changes to the lowest. Another learned potential relaxed 144 more starts. DFT relaxed 4 of the proposed structures.", "known_errors": ["Against 9 binding energies of H, O and small molecules on Ru, Rh and Ir, derived from measurements, the mean absolute error was 0.33 eV (29% of the mean size) in rev-vdW-DF2, 0.49 (43%) in r²SCAN+rVV10, 0.33 (29%) in optB88-vdW and 0.29 (25%) in RPBE. In rev-vdW-DF2, all of them were too strong. RPBE's error is mostly that of NH₃ and two alkanes, which it binds too weakly or not at all. In rev-vdW-DF2, 7 differences between them of over 0.2 eV (0.61 on average) were 25% off, and 100% had the right sign. So rev-vdW-DF2 missed our pass mark (0.2 eV and 25%, with differences under 50% off and 85% right in sign). Trends between faces are barely tested. No measured case had a halogen, a precursor or a large ligand, or was on Mo or a compound.", "A random 75 early fragments were searched again, about three times as hard and from another seed. In rev-vdW-DF2 that found a state over 0.1 eV lower (3% of a mean formation energy) in 6 of them, by at most 0.8 eV. The larger ones among them had had about 50 to 65 starts on PET-MAD, where later ones have 112."], "adsorption_energy_eV": {"reaction": "(CH3)2NNH2(g) → (CH3)2NNH2*", "rev-vdW-DF2": -1.42, "r²SCAN+rVV10": -1.64, "optB88-vdW": -1.47, "RPBE": -0.17, "range": "1.47 eV, 125% of their mean size (0.22 eV without RPBE)", "signs": "agree"}, "formation_energy_eV": {"reaction": "2 CH4(g) + 2 NH3(g) → (CH3)2NNH2* + 3 H2(g)", "rev-vdW-DF2": 1.98, "r²SCAN+rVV10": 2.11, "optB88-vdW": 1.91, "RPBE": 3.74, "range": "1.83 eV, 75% of their mean size (0.20 eV without RPBE)", "signs": "agree"}, "desorption": {"about": "Whole, by detailed balance with an ideal gas, assuming that every collision sticks with no barrier, on 15 sites a nm². It may react sooner. The adsorbate's atoms vibrate harmonically on a rigid slab, with imaginary modes and those under 50 cm⁻¹ raised to that, which understates the entropy of what is loosely bound.", "°C": [200, 300, 400], "rev-vdW-DF2_zero_point_change_on_adsorbing_eV": 0.06, "free_energy_of_adsorption_at_10_Pa_eV": {"rev-vdW-DF2": [-0.05, 0.23, 0.49], "r²SCAN+rVV10": [-0.27, 0.0, 0.27], "optB88-vdW": [-0.1, 0.18, 0.44]}, "log10_rate_constant_per_s": {"rev-vdW-DF2": [3.5, 6.0, 7.6], "r²SCAN+rVV10": [1.2, 4.0, 6.0], "optB88-vdW": [3.0, 5.5, 7.3], "range": [2.3, 2.0, 1.6]}, "unbound_at_this_structure_or_too_weakly_bound_for_a_rate_in": ["RPBE"]}, "in_rev-vdW-DF2": {"bonded": "N to 1 Ni (×2)", "bonds_to_the_slab_Å": {"N5–Ni(s)": [2.1], "N10–Ni(s)": [1.99]}, "own_bonds_Å": {"C1–N5": 1.48, "N5–C6": 1.48, "N5–N10": 1.49}, "bader_charge_e": 0.15, "bader_charges_e": {"C1": 0.28, "N5": -0.65, "C6": 0.28, "N10": -0.69}, "work_function_eV": {"clean": 5.33, "with_it": 3.43}, "d_band_centre_of_the_bonded_atoms_when_clean_eV": -1.46, "moment_of_the_cell_μB": {"clean": 41.45, "with_it": 41.09}, "largest_move_of_a_slab_atom_Å": 0.16, "wavenumbers_cm-1": "53 94 104 187 191 282 286 352 385 425 482 518 737 905 981 1050 1069 1080 1155 1191 1286 1374 1398 1406 1418 1426 1435 1544 2872 2879 2952 2961 3025 3028 3274 3365", "poses_and_their_eV_above_it_on_the_structures_mesh": [["N to 1 Ni (×2)", 0.0], ["N to 1 Ni", 0.12], ["N to 1 Ni", 0.2]], "structure_Å": "C1 0.00 0.00 2.92; H2 -0.16 0.35 3.96; H3 0.47 -0.99 2.91; H4 -0.96 -0.08 2.38; N5 0.89 0.93 2.19; C6 2.14 1.13 2.95; H7 1.92 1.45 3.99; H8 2.68 0.18 2.95; H9 2.76 1.87 2.43; N10 0.19 2.24 2.05; H11 -0.70 2.21 2.58; H12 0.78 2.98 2.46; Ni(s) 1.15 0.46 0.16; Ni(s) -0.10 2.62 0.12"}, "run_times": ["a search for a fragment's poses with the learned potential PET-MAD (76 atoms): 524 s on 16 vCPUs (Intel Xeon).", "relaxations with a learned potential, and not DFT (76 atoms): 18 s on one shared H100.", "rev-vdW-DF2 relaxation of a slab, 5 runs (64 to 76 atoms): 78 to 540 s each on 16 vCPUs (AMD EPYC, Intel Xeon).", "rev-vdW-DF2 single point on a slab, with a search for lower electronic states, 3 runs (64 to 76 atoms): 111 to 168 s each on 16 vCPUs (AMD EPYC, Intel Xeon).", "r²SCAN+rVV10 single point on a slab, with a search for lower electronic states, 2 runs (64 to 76 atoms): 354 to 550 s each on 16 vCPUs (AMD EPYC, Intel Xeon).", "optB88-vdW single point on a slab, with a search for lower electronic states, 2 runs (64 to 76 atoms): 158 to 752 s each on 16 vCPUs (AMD EPYC, Intel Xeon).", "RPBE single point on a slab, with a search for lower electronic states, 2 runs (64 to 76 atoms): 150 to 316 s each on 16 vCPUs (Intel Xeon).", "rev-vdW-DF2 force constants of an adsorbate by finite differences in the DFT code, 2 runs (76 atoms): 803 to 2,338 s each on 16 vCPUs (AMD EPYC, Intel Xeon)."]}